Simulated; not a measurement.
{"formula": "YNiRhIn", "space_group": "F-43m", "property": "optical response and colour of a metal", "method": {"name": "r²SCAN", "program": "dft", "known_error": "In our tests on 21 metals, its reflectance near 633 nm missed the measured one by 4 percentage points in the median, but by 19 to 28 in copper, TiN and AuAl₂, and in an earlier test by 38 in VN."}, "notes": ["The spectrum is that of independent particles, without local fields or spin–orbit coupling. The free electrons' damping isn't calculated, but taken as 0.1 eV. The transitions between bands are smeared by 0.1 eV, and their lifetimes, which would smooth peaks and dips, are left out.", "A reflectance is a flat surface's at normal incidence, and the colour is that of its mirror reflection in daylight. They and ε are means over polarisations. The film is free-standing and has that mean ε, and the sunlight is AM1.5G. The sphere is far smaller than the wavelength, and a value for a range is a mean over photon energy. The dip is the lowest clear local minimum from 390 to 750 nm, and its place is only rough.", "These are the figures of the magnetic order that is given, and can change much with that order. The plasma energy and colour can be far off if the moments are false.", "The lowest plasmon is taken as the first energy at which ε₁ rises through zero with an ε₂ under 2, or under 5 if that zero is sharp. The strongest peak of energy loss can lie far higher. Over 8 eV ε₁ often grazes zero, so the plasmon can be many eV wide, and another zero could have counted. Its energy hasn't been tested against measurement."], "caution": "The crystal's structure or ground state is in some doubt; see the notes after the results.", "structure": {"cell": {"a": 6.556}, "sites": [["Y", "4a", 0, 0, 0], ["Ni", "4c", 0.25, 0.25, 0.25], ["Rh", "4d", 0.75, 0.75, 0.75], ["In", "4b", 0.5, 0.5, 0.5]], "relaxed_in": "r²SCAN", "starting_structure": "a calculated one from the Open Quantum Materials Database"}, "values": {"unscreened_plasma_energy_of_free_electrons_eV": 5.01, "lowest_plasmon_eV": 13.03, "interband_onset_eV": null, "reflectance_percent": {"450 nm": 52, "550 nm": 46, "633 nm": 50, "650 nm": 50}, "permittivity_at_633_nm": {"ε1": -1.4, "ε2": 14}, "dip_in_reflectance": {"wavelength_nm": 540, "reflectance_percent": 46}, "interband_ε2": {"0.5 eV": 46, "0.75 eV": 35, "1 eV": 33, "1.25 eV": 21, "1.5 eV": 14, "2 eV": 14, "3 eV": 7.8, "5 eV": 9.0}, "plasmonic_quality_−ε1/ε2_at_633_nm": 0.1, "colour_CIELAB": {"L*": 75, "a*": 3, "b*": -3, "C*": 4}, "sunlight_absorbed_by_an_opaque_piece_percent": 41, "daylight_through_a_10_nm_film_percent": 32, "absorption_of_a_small_sphere_in_water_um2_per_um3": {"400 to 700 nm": 22, "700 to 1350 nm": 7.3}, "mean_interband_ε2_from_800_to_2500_nm": 28}, "ground_state": {"method": "r²SCAN", "program": "dft", "energy_above_hull_meV_per_atom": 114, "magnetic_order": "ferromagnetic", "kind_of_order_is_decided_in_this_method": false}, "notes_on_the_results": {"notes": ["The mean ε₁ first rises through zero at 2.21 eV, but with an ε₂ of 13 that is too damped to count as a plasmon. The lowest zero that is sharp, or has little loss, is the plasmon at 13.03 eV.", "Up to 8 eV, the mean ε₂ of the transitions between bands has a local peak of 10 at 5.2 eV. It is already over 1 at 0.3 eV, the lowest energy that is looked at, so no onset is given. A clear window, in which it stays under 1 just above the plasmon, is looked for only where the plasmon lies under 5 eV.", "Between 0.5 and 5 eV, a small sphere of it in water absorbs with its most prominent peak at 3.08 eV, where its cross-section for each volume is 41 μm² per μm³ and ε is −1.1 + 7.3i. The sphere's plasmon needs ε₁ near −3.5 and a small ε₂.", "The remaining notes are on the crystal's structure and ground state.", "The magnetic order is undecided, since the lowest states are too close to rank with confidence. DFT often gives a metal weak moments that the real one lacks, so this one's may not be real."]}, "run_times": {"this_property": ["r²SCAN single point with independent-particle optics (4 atoms, 14×14×14 k-mesh, 68 bands, k·p interpolation between the k-points, spin-polarised): 2.4 min on 4 vCPUs (Intel Xeon)."]}}